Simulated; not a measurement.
{"series": "CH3N(C)CH2CNCH2*, on the clean faces of conductors", "what_changes": "the face", "about": "These values are gathered from the members' own records, and the series may have further members that aren't given here. A pair of members is compared in the methods that have both. The methods disagree on it if two put it in opposite orders, each by more than any stated margin, and it's otherwise too close to tell if one is within that margin. Signs are counted likewise. A percentage is null where the mean size is within the margin. Agreement between methods doesn't show that they're right.", "quantities": [{"quantity": "the energy of 5 CH4(g) + 2 NH3(g) → CH3N(C)CH2CNCH2* + 9.5 H2(g), in eV", "methods_and_checks": ["Plane-wave PAW DFT. rev-vdW-DF2 made the structures and vibrations, from starts that learned potentials proposed, and r²SCAN+rVV10, optB88-vdW and RPBE are single points on those structures. optB88-vdW is close kin to rev-vdW-DF2, so their agreement shows little, and RPBE has no dispersion, so it binds large fragments too weakly. A star marks what is adsorbed. Each fragment is alone in its cell on a clean face, where a film that grows is crowded and rough. Energies are electronic, with no zero-point energy unless they say so. Against 9 binding energies of H, O and small molecules on Ru, Rh and Ir, derived from measurements, the mean absolute error was 0.33 eV (29% of the mean size) in rev-vdW-DF2, 0.49 (43%) in r²SCAN+rVV10, 0.33 (29%) in optB88-vdW and 0.29 (25%) in RPBE. In rev-vdW-DF2, all of them were too strong. RPBE's error is mostly that of NH₃ and two alkanes, which it binds too weakly or not at all. In rev-vdW-DF2, 7 differences between them of over 0.2 eV (0.61 on average) were 25% off, and 100% had the right sign. So rev-vdW-DF2 missed our pass mark (0.2 eV and 25%, with differences under 50% off and 85% right in sign). Trends between faces are barely tested. No measured case had a halogen, a precursor or a large ligand, or was on Mo or a compound."], "members": [{"member": "Co(0001)", "note": "It changes the cell's moment by -4.2 μB in rev-vdW-DF2, but by -1.8 in r²SCAN+rVV10, so their magnetic states may differ.", "rev-vdW-DF2": 5.84, "r²SCAN+rVV10": 7.2, "optB88-vdW": 5.89, "RPBE": 8.69}, {"member": "Ni(111)", "rev-vdW-DF2": 5.92, "r²SCAN+rVV10": 6.9, "optB88-vdW": 5.95, "RPBE": 8.62}], "agreement": {"margin": 0.05, "all methods but RPBE": {"on_each_member's_sign": {"agree": 2, "disagree": 0}, "on_each_pair's_order": {"agree": 0, "disagree": 1}}, "all methods": {"on_each_member's_sign": {"agree": 2, "disagree": 0}, "on_each_pair's_order": {"agree": 0, "disagree": 1}}, "r²SCAN+rVV10 against rev-vdW-DF2": {"on_each_member's_sign": {"agree": 2, "disagree": 0}, "on_each_pair's_order": {"agree": 0, "disagree": 1}, "mean_difference": 1.17, "mean_absolute_difference_as_percent_of_the_mean_size": 19.9, "mean_absolute_difference_in_changes_between_members_as_percent_of_their_mean_size": 475.0}, "optB88-vdW against rev-vdW-DF2": {"on_each_member's_sign": {"agree": 2, "disagree": 0}, "on_each_pair's_order": {"agree": 1, "disagree": 0}, "mean_difference": 0.04, "mean_absolute_difference_as_percent_of_the_mean_size": 0.7, "mean_absolute_difference_in_changes_between_members_as_percent_of_their_mean_size": 25.0}, "RPBE against rev-vdW-DF2": {"on_each_member's_sign": {"agree": 2, "disagree": 0}, "on_each_pair's_order": {"agree": 0, "disagree": 1}, "mean_difference": 2.77, "mean_absolute_difference_as_percent_of_the_mean_size": 47.2, "mean_absolute_difference_in_changes_between_members_as_percent_of_their_mean_size": 187.5}}}]}